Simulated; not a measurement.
{"formula": "PrYCu2O4", "space_group": "P-3m1", "property": "band gap", "method": {"name": "HSE06, without phonons or spin–orbit coupling", "program": "our DFT code", "known_error": "In our tests on 80 compounds of Cu or Ag, HSE06 missed the measured gap by 0.35 eV on average, and was usually too narrow."}, "notes": ["Real 4f levels can lie within the gap, and absorb light below it.", "The remaining notes are on the crystal's structure and ground state.", "Pr is calculated as trivalent, with its 4f electrons held in the core, so their moment and levels are left out. Its PAW file is pslibrary's, regenerated with an added f projector that was set by agreement with VASP."], "values": {"band_gap_eV": 3.82, "gap_type": "indirect", "valence_top_at": "H", "conduction_bottom_at": "M", "least_direct_gap_eV": 3.92, "least_direct_gap_at": "M"}, "structure": {"cell": {"a": 3.666, "c": 11.352}, "sites": [["Pr", "1a", 0, 0, 0], ["Y", "1b", 0, 0, 0.5], ["Cu", "2d", "1/3", "2/3", 0.2566], ["O", "2d", "1/3", "2/3", 0.0979], ["O", "2d", "1/3", "2/3", 0.4153]], "relaxed_in": "r²SCAN", "starting_structure": "a calculated one from the Open Quantum Materials Database"}, "ground_state": {"method": "r²SCAN", "program": "our DFT code", "energy_above_hull_meV_per_atom": 51, "band_gap_eV": 2.82, "magnetic_order_without_4f_moments": "none"}, "notes_on_the_results": {"notes": ["The remaining notes are on the crystal's structure and ground state.", "r²SCAN binds monovalent Cu in oxides too weakly against divalent Cu and the metal, by about 0.1 eV for each Cu atom in our test against measurement. So it makes Cu₂O unstable against CuO and Cu, though the real one is stable. Pr's filled 4f level can really lie above the anions' bands, and narrow the gap greatly. Pr₂O₃'s measured optical gap is 3.9 eV (quoted by Boust et al., arXiv:2110.00400), while in our test HSE06 gave 5.3 with Pr's 4f shell frozen."]}, "run_times": {"this_property": ["Our DFT code, HSE06 single point with band energies (8 atoms, 98 k-points, bands at 4 k-points): 37 s on 16 vCPUs (Intel Xeon)."]}}